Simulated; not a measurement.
{"material": "amorphous Ti₀.₈Al₀.₂O₁.₉ on GaAs", "family": "amorphous insulators on silicon, germanium and other cubic channels", "design": {"channel": "GaAs", "host": "Ti", "guest": "Al", "share": 0.2, "nitrogen": 0}, "what": "one cell of amorphous Ti₀.₈Al₀.₂O₁.₉", "formula": "Al8Ti32O76", "method": "Quenched from the melt with the learned potential PET-MAD, which also gave the vibrations, and relaxed with its cell in r²SCAN (our DFT code). The gap with vibrations is from one snapshot, so its difference from the gap at rest is noisy. A gap is at Γ. It passes over one filled level for every 20 anions, and up to as many empty ones that are spread over fewer than ten atoms. Our DFT code is version 0.2.0, and VASP is version 6.6.1, in our patched build r10. PET-MAD gives forces in two ways, as the gradient of its energy and by a quicker direct prediction, which needn't agree with it. This cell was quenched with the gradient, and the glasses in the method's own check against measurements with the direct forces. The optical permittivity is from r²SCAN in VASP.", "check_against_measurements": {"summary": "This method failed its check, against internal photoemission from one group on 12 channels and photoemission from seven groups on silicon. Between channels, a change in the insulator's conduction edge over the channel's valence edge was 0.68 eV off (root mean square), where 0.5 was allowed and predicting no change gives 0.70. A change of insulator was 0.69 eV off for electrons, against 0.64, and 0.87 for holes, against 0.92. Without silica, both were about twice as far off as predicting no change. Against internal photoemission, the conduction edges of insulators other than silica lay 0.5 eV too low on silicon, on average, and 0.5 eV too high on germanium. Barriers for holes were 0.7 eV too high on average, and Al₂O₃'s and HfO₂'s on silicon 0.9 to 2.3 eV too high. Nine of the alloy channels weren't compared, SiGe among them. The channel's gap, which the barrier for electrons subtracts, is unchecked, as are the density, the permittivity and the bonds.", "properties": {}}, "caveats": ["By our own rule, a cell is partly crystallised if its cations' strongest Bragg peak is over half a perfect crystal's. Glassy ones have 0.15 to 0.4 of it, and some lie between.", "The hybrid's gaps of these glasses can miss those of real films by about 2 eV either way. Silica's is 9.9 eV against a measured 8.9 (Afanas'ev and Stesmans, 2000)."], "quench_ps": 14.7, "partly_crystallised": false, "density_g_cm3": 3.261, "optical_permittivity_zz": 4.29, "gap_ev": {"r2scan": 3.328, "hse06": 4.547, "dielectric_dependent_pbe0": 5.149, "dielectric_dependent_pbe0_with_vibrations": 4.907}, "cations": {"Al": {"anions_around": 4.5, "median_bond_angstrom": 1.806}, "Ti": {"anions_around": 5.406, "median_bond_angstrom": 1.925}}, "largest_force_left_ev_angstrom": 0.044, "structure_from_learned_potential": {"lattice_angstrom": [[11.51, 0.0, 0.0], [0.0, 11.51, 0.0], [0.0, 0.0, 11.51]], "sites_fractional": [["O", 0.9433, 0.5385, 0.473], ["Al", 0.6256, 0.1315, 0.6797], ["O", 0.3496, 0.6105, 0.2452], ["O", 0.4615, 0.2449, 0.2206], ["Ti", 0.0987, 0.0468, 0.5504], ["O", 0.1193, 0.6251, 0.1421], ["Ti", 0.8752, 0.7564, 0.3822], ["O", 0.6538, 0.8804, 0.1769], ["Ti", 0.5712, 0.9297, 0.8159], ["O", 0.4998, 0.4224, 0.8238], ["O", 0.9593, 0.7877, 0.5296], ["Ti", 0.1886, 0.6512, 0.277], ["O", 0.1038, 0.392, 0.0581], ["Ti", 0.7306, 0.0067, 0.2429], ["O", 0.4112, 0.0999, 0.4134], ["O", 0.9586, 0.969, 0.9193], ["Ti", 0.6868, 0.6693, 0.7466], ["Ti", 0.4897, 0.1025, 0.2774], ["O", 0.4246, 0.9777, 0.2052], ["Ti", 0.4249, 0.1122, 0.9003], ["O", 0.1669, 0.9039, 0.5896], ["O", 0.2261, 0.1483, 0.5535], ["O", 0.2827, 0.1652, 0.884], ["O", 0.3085, 0.7524, 0.7178], ["O", 0.1437, 0.3425, 0.7911], ["Ti", 0.5134, 0.989, 0.5113], ["O", 0.6677, 0.5765, 0.8801], ["O", 0.1773, 0.9905, 0.7909], ["Ti", 0.0963, 0.5202, 0.5171], ["O", 0.2898, 0.3965, 0.2282], ["O", 0.659, 0.5586, 0.1173], ["Ti", 0.8478, 0.3483, 0.01], ["O", 0.7014, 0.9809, 0.9085], ["O", 0.299, 0.5379, 0.7199], ["O", 0.4648, 0.475, 0.067], ["O", 0.803, 0.7888, 0.7563], ["O", 0.4952, 0.9817, 0.979], ["Ti", 0.9379, 0.8241, 0.6808], ["Ti", 0.585, 0.4673, 0.9518], ["O", 0.1179, 0.5837, 0.9019], ["O", 0.3072, 0.3804, 0.944], ["Ti", 0.5118, 0.8897, 0.1108], ["Ti", 0.8234, 0.9016, 0.9689], ["O", 0.3699, 0.3435, 0.4523], ["Al", 0.9678, 0.0319, 0.3294], ["Al", 0.1781, 0.267, 0.6531], ["Ti", 0.8943, 0.2189, 0.5795], ["O", 0.8619, 0.9103, 0.3253], ["O", 0.0551, 0.1631, 0.9382], ["O", 0.9049, 0.5161, 0.0569], ["O", 0.6924, 0.5035, 0.454], ["Al", 0.3358, 0.6401, 0.6066], ["O", 0.9054, 0.3633, 0.6546], ["O", 0.9703, 0.1171, 0.47], ["Ti", 0.0435, 0.0551, 0.8079], ["Al", 0.1531, 0.3341, 0.1941], ["O", 0.5166, 0.4547, 0.2926], ["O", 0.5786, 0.7837, 0.8272], ["O", 0.5774, 0.1451, 0.8259], ["O", 0.8379, 0.9877, 0.1007], ["Al", 0.3783, 0.2106, 0.5313], ["Ti", 0.2941, 0.9073, 0.7015], ["O", 0.7838, 0.5633, 0.6679], ["Ti", 0.6562, 0.1611, 0.9861], ["Ti", 0.8238, 0.4725, 0.5485], ["O", 0.9664, 0.9813, 0.6768], ["O", 0.0576, 0.7693, 0.7662], ["O", 0.0446, 0.7174, 0.3479], ["O", 0.9236, 0.2581, 0.1185], ["O", 0.5168, 0.1629, 0.5821], ["O", 0.8213, 0.7528, 0.0178], ["O", 0.7775, 0.3922, 0.2432], ["O", 0.9234, 0.3791, 0.8835], ["Ti", 0.9551, 0.1033, 0.0627], ["Ti", 0.3863, 0.327, 0.1114], ["O", 0.3826, 0.9426, 0.5753], ["O", 0.5851, 0.6548, 0.3044], ["O", 0.8433, 0.1297, 0.2896], ["O", 0.4107, 0.9811, 0.7894], ["O", 0.1835, 0.6608, 0.5626], ["Ti", 0.3485, 0.4033, 0.7894], ["O", 0.0407, 0.3202, 0.295], ["Ti", 0.8858, 0.2881, 0.2959], ["Al", 0.0064, 0.4112, 0.7612], ["O", 0.3346, 0.2891, 0.6756], ["Ti", 0.1328, 0.809, 0.4534], ["O", 0.2387, 0.2317, 0.104], ["Ti", 0.149, 0.6417, 0.7634], ["O", 0.6438, 0.1094, 0.1388], ["O", 0.4806, 0.2215, 0.0035], ["O", 0.4695, 0.7401, 0.0887], ["O", 0.8264, 0.6504, 0.262], ["Ti", 0.3681, 0.4711, 0.372], ["O", 0.1283, 0.3763, 0.5564], ["O", 0.4162, 0.5939, 0.4849], ["Ti", 0.8017, 0.6275, 0.1096], ["O", 0.7448, 0.736, 0.4623], ["O", 0.6814, 0.3428, 0.9906], ["O", 0.8088, 0.1793, 0.9638], ["O", 0.0327, 0.062, 0.1868], ["Ti", 0.4873, 0.6097, 0.1752], ["O", 0.6207, 0.0413, 0.3596], ["O", 0.0889, 0.9625, 0.4032], ["Al", 0.0614, 0.5364, 0.0353], ["O", 0.0468, 0.1738, 0.6761], ["O", 0.5375, 0.8413, 0.4545], ["Ti", 0.6677, 0.5013, 0.2997], ["O", 0.5795, 0.6701, 0.63], ["O", 0.7675, 0.1678, 0.6464], ["O", 0.0469, 0.5418, 0.69], ["Ti", 0.1818, 0.2742, 0.9548], ["O", 0.1937, 0.5256, 0.3819], ["O", 0.2489, 0.7818, 0.3582], ["Ti", 0.5874, 0.6965, 0.4689], ["O", 0.8418, 0.3119, 0.4567], ["O", 0.6094, 0.9764, 0.6573]]}, "structure_after_r2scan": {"lattice_angstrom": [[11.303, -0.023, 0.108], [-0.023, 11.626, 0.191], [0.108, 0.191, 11.49]], "sites_fractional": [["O", 0.9393, 0.546, 0.4822], ["Al", 0.6273, 0.1281, 0.6821], ["O", 0.347, 0.6116, 0.2369], ["O", 0.46, 0.2474, 0.2209], ["Ti", 0.0997, 0.044, 0.5552], ["O", 0.1131, 0.6263, 0.1424], ["Ti", 0.8734, 0.753, 0.3889], ["O", 0.6609, 0.8824, 0.1743], ["Ti", 0.5725, 0.9208, 0.8165], ["O", 0.5092, 0.4179, 0.8143], ["O", 0.9582, 0.7892, 0.531], ["Ti", 0.1856, 0.6544, 0.2748], ["O", 0.106, 0.3928, 0.0547], ["Ti", 0.7343, 0.0048, 0.2505], ["O", 0.4135, 0.0999, 0.4159], ["O", 0.962, 0.9665, 0.9281], ["Ti", 0.6649, 0.6646, 0.7346], ["Ti", 0.4916, 0.1047, 0.2748], ["O", 0.4243, 0.9821, 0.2074], ["Ti", 0.4275, 0.1089, 0.9001], ["O", 0.1689, 0.9009, 0.5923], ["O", 0.2272, 0.1489, 0.555], ["O", 0.2847, 0.1658, 0.8852], ["O", 0.3065, 0.7489, 0.7229], ["O", 0.1458, 0.3405, 0.7889], ["Ti", 0.5168, 0.9906, 0.5114], ["O", 0.6628, 0.5857, 0.8792], ["O", 0.1755, 0.995, 0.7884], ["Ti", 0.0976, 0.5275, 0.5226], ["O", 0.2868, 0.3987, 0.2229], ["O", 0.6647, 0.5649, 0.1184], ["Ti", 0.8502, 0.3531, 0.014], ["O", 0.7145, 0.9489, 0.8942], ["O", 0.3088, 0.5343, 0.7147], ["O", 0.4649, 0.4818, 0.0578], ["O", 0.7864, 0.7714, 0.7293], ["O", 0.5097, 0.9834, 0.9818], ["Ti", 0.9318, 0.8229, 0.6804], ["Ti", 0.5826, 0.4681, 0.9429], ["O", 0.1317, 0.5871, 0.9011], ["O", 0.3118, 0.3787, 0.9395], ["Ti", 0.5142, 0.893, 0.1158], ["Ti", 0.8265, 0.9018, 0.9886], ["O", 0.3701, 0.3431, 0.4481], ["Al", 0.9705, 0.0334, 0.3353], ["Al", 0.1797, 0.2672, 0.6508], ["Ti", 0.8979, 0.2213, 0.5804], ["O", 0.8618, 0.9097, 0.3316], ["O", 0.0552, 0.1639, 0.9373], ["O", 0.9096, 0.5139, 0.057], ["O", 0.6856, 0.4964, 0.4486], ["Al", 0.3673, 0.6417, 0.613], ["O", 0.9016, 0.3644, 0.6551], ["O", 0.9744, 0.1196, 0.4715], ["Ti", 0.0384, 0.0551, 0.8104], ["Al", 0.1508, 0.3324, 0.1919], ["O", 0.5139, 0.4575, 0.2809], ["O", 0.5583, 0.7762, 0.8156], ["O", 0.585, 0.1433, 0.8302], ["O", 0.8396, 0.9979, 0.1104], ["Al", 0.3818, 0.2106, 0.5288], ["Ti", 0.293, 0.9043, 0.7075], ["O", 0.7508, 0.5488, 0.6631], ["Ti", 0.6504, 0.1773, 0.9958], ["Ti", 0.815, 0.4692, 0.5474], ["O", 0.9654, 0.9799, 0.68], ["O", 0.0509, 0.7652, 0.7658], ["O", 0.0453, 0.7181, 0.353], ["O", 0.926, 0.2588, 0.1212], ["O", 0.5203, 0.1609, 0.5821], ["O", 0.8397, 0.75, 0.0215], ["O", 0.7773, 0.3918, 0.2401], ["O", 0.9231, 0.3832, 0.8829], ["Ti", 0.9589, 0.1086, 0.0685], ["Ti", 0.3847, 0.3299, 0.1101], ["O", 0.3855, 0.9424, 0.5836], ["O", 0.5817, 0.658, 0.299], ["O", 0.842, 0.1288, 0.2961], ["O", 0.4095, 0.9794, 0.7986], ["O", 0.1913, 0.6633, 0.5627], ["Ti", 0.3533, 0.3993, 0.7828], ["O", 0.0401, 0.3197, 0.2981], ["Ti", 0.8839, 0.2868, 0.2987], ["Al", 0.0071, 0.4097, 0.7566], ["O", 0.3383, 0.2874, 0.6716], ["Ti", 0.1389, 0.8081, 0.4551], ["O", 0.2386, 0.2325, 0.1049], ["Ti", 0.1544, 0.6461, 0.7587], ["O", 0.6407, 0.1142, 0.1472], ["O", 0.4786, 0.2223, 0.0029], ["O", 0.4732, 0.747, 0.0844], ["O", 0.8288, 0.6482, 0.2688], ["Ti", 0.3637, 0.473, 0.3679], ["O", 0.1261, 0.3806, 0.5591], ["O", 0.4127, 0.5918, 0.4709], ["Ti", 0.8124, 0.6266, 0.1156], ["O", 0.7374, 0.7276, 0.4686], ["O", 0.6807, 0.3479, 0.9972], ["O", 0.8064, 0.1819, 0.9682], ["O", 0.0389, 0.0673, 0.1925], ["Ti", 0.4888, 0.6125, 0.1668], ["O", 0.6214, 0.039, 0.3643], ["O", 0.0909, 0.9628, 0.409], ["Al", 0.0683, 0.5379, 0.033], ["O", 0.0446, 0.1754, 0.6773], ["O", 0.5313, 0.8421, 0.4504], ["Ti", 0.6667, 0.5007, 0.2948], ["O", 0.5343, 0.6654, 0.626], ["O", 0.7726, 0.1624, 0.6492], ["O", 0.0491, 0.5433, 0.6927], ["Ti", 0.1826, 0.2753, 0.9525], ["O", 0.1915, 0.5279, 0.3805], ["O", 0.2511, 0.7846, 0.3511], ["Ti", 0.5747, 0.6966, 0.4577], ["O", 0.8393, 0.3138, 0.4575], ["O", 0.6107, 0.9761, 0.6582]]}, "run_times": ["r²SCAN and HSE06 on the channel's crystal in our DFT code (8 atoms): 46 s on 16 vCPUs (Intel Xeon).", "melt and quench of the insulator on the channel with PET-MAD, 10 runs (245 atoms): 819 to 1,539 s each on 16 vCPUs (AMD EPYC, Intel Xeon).", "r²SCAN relaxation of the stack in our DFT code, 10 runs (245 atoms): 288 to 1,048 s each on 16 vCPUs (AMD EPYC, Intel Xeon).", "melt, quench and vibrations of the glass with PET-MAD, on its energy's gradient, 6 runs (116 atoms): 3,878 to 4,154 s each on 4 vCPUs (AMD EPYC).", "r²SCAN relaxation of the glass in our DFT code, 6 runs (116 atoms): 166 to 371 s each on 16 vCPUs (AMD EPYC).", "levels of the glass in our DFT code, once with HSE06 and twice with dielectric-dependent PBE0, 6 runs (116 atoms): 384 to 989 s each on 16 vCPUs (AMD EPYC, Intel Xeon)."]}